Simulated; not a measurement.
{"formula": "CrTeSe", "space_group": "C2/m", "property": "band gap", "method": {"name": "HSE06, without phonons or spin–orbit coupling", "program": "dft", "known_error": "In our tests HSE06 left no gap in two magnets that are measured to have one of about 1 eV or more."}, "notes": ["The calculation keeps the crystal's symmetry, so it could miss a gap that needs orbitals or charges to order, or atoms to pair.", "The remaining notes are on the crystal's structure and ground state.", "Without a U, r²SCAN+rVV10 can turn an insulating sulfide or selenide with moments into a metal, as r²SCAN did GaV₄S₈ in our tests, though most such metals had no gap in HSE06 either.", "r²SCAN+rVV10 can give a metal moments that are too large, or that the real one lacks, and can choose the wrong order.", "r²SCAN's large moments on Cr made several metals' volumes over 5% too large in our tests."], "values": {"band_gap_eV": 0.0}, "structure": {"cell": {"a": 12.725, "b": 3.6, "c": 6.306, "beta": 95.46}, "sites": [["Cr", "2a", 0, 0, 0], ["Cr", "2d", 0, 0.5, 0.5], ["Te", "4i", 0.1334, 0, 0.3583], ["Se", "4i", 0.3914, 0, 0.1483]], "relaxed_in": "r²SCAN+rVV10", "starting_structure": "a calculated one from the Alexandria database"}, "ground_state": {"method": "r²SCAN+rVV10", "program": "dft", "energy_above_hull_meV_per_atom": 107, "band_gap_eV": 0.0, "band_gap_with_spin_orbit_eV": 0.0, "magnetic_order": "ferromagnetic"}, "notes_on_the_results": {"notes": ["Neither spin has a gap at the Fermi level in HSE06.", "The remaining notes are on the crystal's structure and ground state.", "Another structure of this formula, one from Alexandria in space group P3m1, lies 32 meV per atom below the crystal."]}, "run_times": {"this_property": ["HSE06 single point with band energies, 2 runs (6 atoms, 135 k-points, bands at 10 k-points, spin-polarised): 1.8 to 2.1 min each on 16 vCPUs (Intel Xeon).", "PBEsol+U single point, 6 runs (6 atoms, 16 k-points, spin-polarised): 7 to 9 s each on 4 vCPUs (Intel Xeon), summing to 46 s.", "PBEsol+U search for the lowest filling of the orbitals (6 atoms, 16 k-points, spin-polarised, light settings): 11 s on 4 vCPUs (Intel Xeon).", "Together these used 67 vCPU-minutes."]}}